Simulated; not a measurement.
{"formula": "Sr6GaSi2", "space_group": "Immm", "property": "a calculation that gave no result", "of": {"calculation": "the spins' linear response", "settings": {"transition": "Curie", "functional": "r2SCAN"}}, "method": {"name": "the spins' linear response, for the crystal as relaxed in r²SCAN", "program": "dft"}, "notes": ["The remaining notes are on the crystal's structure and ground state.", "r²SCAN can give a metal moments that are too large, or that the real one lacks, and can choose the wrong order."], "structure": {"cell": {"a": 10.53, "b": 10.798, "c": 11.316}, "sites": [["Sr", "8l", 0, 0.1888, 0.2486], ["Sr", "8m", 0.3201, 0, 0.3355], ["Sr", "8n", 0.2719, 0.1752, 0], ["Ga", "2a", 0, 0, 0], ["Ga", "2c", 0.5, 0.5, 0], ["Si", "4g", 0, 0.327, 0], ["Si", "4j", 0.5, 0, 0.1063]], "relaxed_in": "r²SCAN", "starting_structure": "a calculated one from the Alexandria database"}, "ground_state": {"method": "r²SCAN", "program": "dft", "energy_above_hull_meV_per_atom": 79, "magnetic_order": "ferromagnetic"}, "notes_on_the_results": {"notes": ["The calculation in r²SCAN gave no ordering temperature. The response couldn't be completed, as happens where a moment dies on the finer mesh or the state is unstable, so there are no values."]}, "run_times": {"this_calculation": ["r²SCAN single point (18 atoms, 3×3×3 k-mesh, spin-polarised, light settings): 39 s on 4 vCPUs (AMD EPYC).", "r²SCAN single point with exchange couplings, stopped by an error (18 atoms, 192 k-points, spin-polarised): 7.6 min on 16 vCPUs (AMD EPYC).", "Together these used 2.1 vCPU-hours."]}}